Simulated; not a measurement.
{"formula": "MgCd3Se4", "space_group": "P-43m", "property": "point defect", "of": {"defect": "interstitial Se"}, "method": {"name": "HSE06 supercell at one k-point, with the atoms held where r²SCAN+rVV10 left them after a search in PBEsol, and corrected for its size", "program": "VASP 6.6.1, with our DFT code for the band gap and the permittivities, and pydefect 0.10.1 for the correction", "known_error": "This sort of defect wasn't checked systematically, but donors' levels deeper than 0.1 eV were 0.3 eV from measured ones on average, and anion vacancies' 0.5 eV."}, "notes": ["Charges from +4 to −2 were calculated, in a supercell of 48 atoms whose images lie 10.5 Å apart. There, at one mean-value k-point, away from Γ, VASP relaxed 24 defect structures with PBEsol, and then, with r²SCAN+rVV10, the best at each charge that the defect held. A relaxation stops, often at its first step in the second functional, once it is predicted to gain under 4 meV more in the first or 8 meV in the second, and that gain is counted. One that runs out of steps may have up to 50 meV left. The size correction (after Kumagai and Oba) uses a static permittivity of 8.8.", "Each charge's spin was chosen in PBEsol, at a k-point that splits degenerate levels, so a higher one may be the true one. Only its likeliest places were calculated, so a lower one may have been missed. Only the nearest neighbours are listed, so longer bonds may be left out.", "The remaining notes are on the crystal's structure and ground state.", "The gap in r²SCAN+rVV10 is typically 20 to 30% too narrow, by our tests."], "caution": "Some of these results are doubtful; see the notes after them.", "values": {"host_band_gap_eV": 2.04, "stable_charges": [2, 1, 0], "transition_levels": [{"charges": "+2/+1", "above_valence_band_eV": 0.13, "below_conduction_band_eV": 1.91}, {"charges": "+1/0", "above_valence_band_eV": 0.42, "below_conduction_band_eV": 1.62}]}, "structure": {"cell": {"a": 6.057}, "sites": [["Mg", "1a", 0, 0, 0], ["Cd", "3c", 0, 0.5, 0.5], ["Se", "4e", 0.2446, 0.2446, 0.2446]], "relaxed_in": "r²SCAN+rVV10", "starting_structure": "a calculated one from the Open Quantum Materials Database"}, "ground_state": {"method": "r²SCAN+rVV10", "program": "our DFT code", "energy_above_hull_meV_per_atom": 8, "magnetic_order": "none"}, "notes_on_the_results": {"notes": ["VASP then ran HSE06 on four of the defect's structures and on the perfect cell, with the atoms held. Those are the states that were stable in r²SCAN or might become so, and the hybrid hasn't tested any other charge. The valence-band top is the perfect cell's highest level, moved by r²SCAN's step from its k-point to the true top, and the gap of 2.0 eV is HSE06's by our DFT code.", "As the Fermi level rises through the gap, the defect's charge goes from +2 to +1, then 0. (+2/+1) lies 0.13 eV above the valence-band top and 1.91 eV below the conduction-band bottom. (+1/0) lies 0.42 eV above the valence-band top and 1.62 eV below the conduction-band bottom. No negative state was found to be stable in the gap.", "Counting from the valence-band top, the study from r²SCAN+rVV10's energies, in the same gap, has (+2/+1) at 0.04 eV; (+1/0) at 0.42 eV.", "At a charge of 0, it has 1 Se at 2.41 Å, 2 Cd at 2.60 to 2.89 Å and 1 Mg at 2.66 Å, and one Se atom has moved 1.3 Å away from it. At a charge of +1, with one unpaired electron and 71% of the atoms' spin on two Se, it has 1 Se at 2.34 Å, 1 Cd at 2.69 Å and 1 Mg at 2.75 Å, and one Se atom has moved 1.3 Å away from it. At a charge of +2, it has 3 Se at 2.52 to 2.58 Å, 1 Mg at 2.83 Å and 2 Cd at 2.91 Å.", "That near the valence-band top, and at so high a charge, (+2/+1) may not lie in the gap at all, given the error of the correction for the cell's size."]}, "run_times": {"this_property": ["Our DFT code, r²SCAN single point, 2 runs (8 atoms): 5 s (54 k-points) and 8 s (256 k-points) on 4 vCPUs.", "Our DFT code, r²SCAN single point with band energies, 3 runs (8 atoms): from 3 s (54 k-points, bands at 2 k-points) to 10 s (5×5×5 k-mesh, bands at 4 k-points) on 4 vCPUs, summing to 23 s.", "Our DFT code, HSE06 single point (8 atoms, 54 k-points): 14 s on 16 vCPUs (AMD EPYC).", "Our DFT code, r²SCAN DFPT Γ-point phonons, permittivity and Born charges with their ground state (8 atoms, 5×5×5 k-mesh, further k-points of its own for the field's response): 40 s on 16 vCPUs (AMD EPYC).", "pydefect, finite-size charge corrections, 28 runs: 2 to 3 s each on 4 vCPUs (AMD EPYC), summing to 70 s.", "Its runs, timed or not, include those on the perfect crystal, and the semilocal search for the defect's structures."]}}